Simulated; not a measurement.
{"material": "amorphous Sb₂₂Ag₉Te₆₉", "family": "selector and phase-change alloys", "design": {"base": "Te", "second": "Sb", "second_percent": 22, "third": "Ag", "third_percent": 9, "fourth": null, "fourth_percent": 0}, "nominal_atomic_percent": {"Ag": 9.0, "Sb": 22.0, "Te": 69.0}, "method": "One cell of this glass, which learned potentials quenched from the melt and DFT then relaxed. One cell's values scatter about the glass's. The melts were cooled under a load, which was chosen to bring six trial glasses near their measured densities. So fast a quench leaves more disorder than a real glass has, and the composition may really crystallise or unmix. VASP then calculated the cells in r²SCAN+rVV10 at one k-point, without spin. A cell counts as relaxed if no force is over 0.15 eV/Å. A learned potential proposes how the ions follow a strain or a field, and directions in which it slides are pinned. That can leave one cell's modulus a fifth too high. The moduli are Voigt's averages, an upper bound. Neighbours are counted within 0.4 Å of the sum of their covalent radii but not across four-membered rings, and their means are over the atoms. The mean bond length averages each kind of bond's median. The formation energy is from the elements' crystals and molecules, whose runs had their own cutoff and k-meshes, with no correction. The electrons' responses are plain r²SCAN's. The spectrum is of independent electrons on a finer mesh, with the empty bands raised by HSE06's shift. Tauc's line is fitted where α is 100,000 to 400,000 per cm. The index is at 1550 nm, from that spectrum alone. The index leaves out the defects' absorption, below the Tauc gap or under 0.25 eV in r²SCAN. A nearly gapless cell's index can be a fifth from the others'.", "check_against_measurements": {"summary": "Against measurements on chalcogenide films and glasses, this method's mean error, and its root-mean-square error in a change, were: density 3% low and 4% (32 cases, and 1 with no value); Young's modulus 14% low and 20% (32 cases); index 7% high and 11% (18 cases); dielectric constant κ 4% high and 24% (8 cases, and 2 with no value); Tauc gap 22% low and 29% (27 cases). Over amorphous materials of all sorts, they were 1% high and 2% for 50 bond lengths, and 1% high and 13% for 53 coordination numbers. Between like materials the Tauc gap did no better than predicting no change. There were too few cases to judge dielectric constant κ. No formation energy or thermal conductivity was compared.", "properties": {"density": {"bar": "met", "least_change_taken_as_resolved": "10%"}, "Young's modulus": {"bar": "missed, with an error in a change of 20%, against a bar of 13% and 44% for predicting no change", "least_change_taken_as_resolved": "22%"}, "refractive index": {"bar": "missed, with an error in a change of 11%, against a bar of 3.5% and 22% for predicting no change", "least_change_taken_as_resolved": "13%"}, "mean bond length": {"bar": "missed, with an error in a change of 2.7% among films, against a bar of 2% and 22% for predicting no change", "least_change_taken_as_resolved": "4%"}, "mean coordination number": {"bar": "missed, with an error in a change of 13% (15% among films), against a bar of 10% and 69% for predicting no change", "least_change_taken_as_resolved": "17%"}}, "failed": {"Tauc gap, between like materials": "an error in a change of 29%, against a bar of 9% and 24% for predicting no change"}}, "atoms_in_the_cell": {"Ag": 9, "Sb": 21, "Te": 67}, "density_g_per_cm3": 6.138, "youngs_modulus_gpa": 22.05, "mean_coordination": 2.887, "mean_bond_length_angstrom": 2.869, "formation_energy_ev_per_atom": 0.042, "refractive_index": 4.908, "tauc_gap_ev": 0.504, "bulk_modulus_gpa": 19.734, "shear_modulus_gpa": 8.392, "hse06_gap_between_levels_at_gamma_ev": 0.271, "failures": ["It gave no response to a field. Its gap in r²SCAN is under 0.25 eV, which is too narrow for a finite field."], "structure_from_the_learned_potential": {"cubic_cell_side_angstrom": 14.593, "positions_angstrom": {"Ag": [[0.763, 5.138, 11.852], [1.046, 8.703, 11.015], [1.099, 11.024, 9.096], [3.959, 9.545, 6.962], [13.109, 2.215, 4.04], [2.021, 0.192, 13.907], [5.792, 8.329, 10.23], [12.827, 7.983, 10.184], [0.731, 4.096, 7.177]], "Sb": [[6.532, 12.71, 12.559], [4.033, 1.327, 7.56], [9.432, 8.245, 5.404], [2.289, 2.987, 3.581], [9.237, 2.642, 1.726], [12.596, 13.789, 1.003], [7.379, 2.21, 8.4], [0.265, 14.148, 8.916], [7.322, 2.108, 12.446], [6.163, 10.973, 4.859], [4.512, 5.678, 9.636], [10.0, 2.508, 5.373], [11.463, 11.227, 8.581], [11.486, 5.079, 8.224], [9.762, 6.861, 1.031], [0.759, 2.686, 13.467], [9.946, 11.713, 3.148], [12.511, 11.505, 5.894], [14.265, 7.949, 7.408], [13.268, 8.231, 1.61], [9.467, 10.139, 11.508]], "Te": [[10.845, 4.17, 10.863], [14.388, 14.54, 3.16], [2.55, 13.247, 5.186], [5.645, 0.077, 10.58], [2.907, 14.453, 11.047], [3.612, 11.397, 3.419], [14.246, 1.844, 10.504], [2.833, 3.47, 9.054], [5.505, 8.225, 3.405], [2.388, 0.486, 2.153], [8.536, 7.485, 10.779], [4.522, 8.684, 0.665], [8.1, 4.926, 3.017], [4.22, 5.027, 2.845], [6.882, 4.353, 10.496], [11.879, 3.587, 2.011], [3.778, 8.49, 12.241], [7.63, 10.0, 13.683], [12.515, 2.532, 6.7], [12.149, 13.978, 7.97], [9.167, 11.275, 5.833], [5.049, 2.59, 5.273], [2.814, 5.911, 5.674], [10.622, 5.685, 4.344], [0.455, 8.37, 13.909], [6.178, 13.346, 6.698], [14.159, 5.567, 9.397], [1.417, 11.098, 0.381], [3.434, 5.61, 12.373], [10.396, 7.891, 8.464], [8.931, 0.25, 6.747], [5.426, 11.113, 10.226], [5.641, 5.815, 6.589], [6.348, 0.189, 3.549], [12.119, 8.848, 4.698], [3.547, 2.671, 13.045], [13.481, 5.785, 13.772], [8.719, 4.341, 7.125], [9.047, 1.107, 10.419], [8.425, 8.769, 2.642], [4.486, 13.022, 14.461], [2.491, 6.578, 1.132], [11.169, 9.238, 0.074], [10.831, 14.377, 3.371], [12.374, 0.002, 11.758], [14.145, 10.822, 2.427], [13.314, 10.646, 10.637], [6.028, 4.15, 0.852], [11.335, 6.648, 12.189], [0.632, 4.125, 1.47], [14.475, 6.045, 5.269], [2.628, 11.609, 11.353], [6.405, 8.355, 7.444], [7.193, 12.23, 2.44], [7.589, 7.138, 13.676], [3.681, 12.237, 7.579], [2.253, 7.951, 8.589], [5.486, 1.095, 0.965], [14.492, 13.012, 13.31], [2.882, 8.71, 4.529], [8.159, 11.572, 9.459], [8.41, 14.413, 14.276], [0.54, 10.623, 6.411], [9.166, 3.952, 13.758], [10.438, 12.755, 13.35], [1.219, 1.193, 6.736], [12.169, 1.744, 14.336]]}}, "structure_relaxed_by_dft": {"cubic_cell_side_angstrom": 14.839, "positions_angstrom": {"Ag": [[0.819, 5.68, 12.177], [1.453, 8.643, 11.408], [1.014, 11.09, 9.396], [4.028, 9.64, 7.171], [13.671, 2.549, 3.951], [1.945, 0.297, 13.924], [6.0, 8.405, 10.167], [13.468, 7.824, 10.415], [1.452, 5.219, 7.795]], "Sb": [[6.508, 12.988, 12.648], [3.845, 1.257, 7.55], [9.639, 8.224, 5.352], [2.186, 2.99, 3.569], [9.268, 2.685, 1.711], [12.757, 14.088, 1.022], [7.629, 2.186, 8.661], [0.224, 14.201, 9.061], [7.407, 2.253, 12.648], [6.343, 11.297, 4.974], [4.725, 5.698, 9.747], [10.127, 2.421, 5.475], [11.623, 11.254, 8.67], [11.763, 4.977, 8.348], [9.861, 7.115, 0.899], [0.718, 3.005, 13.776], [9.987, 11.867, 2.971], [12.673, 11.534, 5.952], [14.483, 8.271, 7.631], [13.536, 8.459, 1.585], [9.704, 10.453, 11.888]], "Te": [[11.051, 4.239, 11.065], [14.583, 0.031, 3.202], [2.522, 13.459, 5.365], [5.65, 0.142, 10.74], [2.884, 14.555, 11.056], [3.631, 11.668, 3.513], [14.34, 1.667, 10.559], [2.978, 3.424, 9.241], [5.491, 8.413, 3.619], [2.245, 0.552, 2.085], [8.957, 7.813, 10.73], [4.629, 8.616, 0.919], [8.265, 5.011, 3.022], [4.254, 4.933, 2.694], [7.121, 4.608, 10.747], [11.942, 3.541, 1.992], [4.268, 8.444, 12.364], [7.72, 10.168, 13.914], [12.709, 2.519, 6.55], [12.374, 13.975, 8.142], [9.327, 11.4, 5.687], [4.983, 2.515, 5.262], [2.919, 5.952, 5.644], [10.742, 5.646, 4.417], [0.575, 8.681, 14.158], [6.281, 13.587, 6.8], [14.385, 5.281, 9.736], [1.494, 11.261, 0.471], [3.518, 5.743, 12.461], [10.694, 7.838, 8.453], [9.056, 0.264, 6.98], [5.629, 11.256, 10.331], [5.654, 5.722, 6.664], [6.21, 0.23, 3.675], [12.363, 8.876, 4.706], [3.426, 2.676, 13.547], [13.69, 6.005, 14.067], [8.94, 4.294, 7.308], [9.293, 1.267, 10.752], [8.486, 8.849, 2.687], [4.439, 13.491, 14.669], [2.525, 6.665, 1.165], [11.398, 9.444, 0.072], [10.958, 14.514, 3.332], [12.684, 14.767, 12.047], [14.377, 11.088, 2.436], [13.427, 10.566, 10.732], [6.201, 4.287, 0.751], [11.57, 6.742, 12.339], [0.44, 4.252, 1.597], [14.716, 6.221, 5.663], [2.701, 11.794, 11.5], [6.469, 8.28, 7.414], [7.19, 12.457, 2.475], [7.737, 7.359, 13.813], [3.825, 12.385, 7.664], [2.245, 8.108, 8.798], [5.51, 1.105, 1.038], [14.738, 13.288, 13.525], [2.919, 9.124, 4.622], [8.342, 12.033, 9.93], [8.364, 14.677, 14.502], [0.522, 10.811, 6.608], [9.158, 4.089, 14.033], [10.496, 13.047, 13.767], [1.043, 1.122, 6.915], [12.324, 1.81, 14.587]]}}, "run_times": ["melt and quench on the learned potential PET-MAD-S 1.6 (with VASP's single points, to correct its pressure), 6 runs (97 to 103 atoms): 4,858 to 7,178 s each on 4 vCPUs (AMD EPYC, Intel Xeon).", "r²SCAN+rVV10 relaxation in VASP, 6 runs (97 to 103 atoms): 1,146 to 2,031 s each on 16 vCPUs (AMD EPYC).", "r²SCAN response to a field in VASP, with no result, 3 runs: 110 to 197 s each on 16 vCPUs (AMD EPYC).", "r²SCAN+rVV10 elastic constants in VASP, 6 runs (97 to 103 atoms): 1,099 to 1,792 s each on 16 vCPUs (AMD EPYC, Intel Xeon).", "HSE06 levels in VASP, 4 runs (97 to 103 atoms): 269 to 327 s each on 16 vCPUs (AMD EPYC, Intel Xeon).", "r²SCAN optical spectrum in VASP, 4 runs (97 to 103 atoms): 590 to 815 s each on 16 vCPUs (AMD EPYC).", "r²SCAN response to a field in VASP (97 atoms): 10,049 s on 16 vCPUs (AMD EPYC)."]}